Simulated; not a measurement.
{"formula": "CuTi(PO4)2", "space_group": "P1", "property": "relaxed structure and formation energy", "method": {"name": "r²SCAN", "program": "dft", "known_error": "On oxides and halides in our tests, it missed measured formation enthalpies by 0.07 eV per atom and volumes by 1% on average. Its competing phases and elements may have used any of our builds. Put on one zero, their energies agreed within 0.13 meV per atom in nine of ten, but about one magnetic run in fifty ended in another state."}, "notes": ["A learned potential took the relaxation's first steps, and DFT finished it. No distortion of lower symmetry was looked for, except any that an order of spins or orbitals brings, so the crystal may be unstable against one.", "The hull is built from a list of measured and predicted phases of these elements, in the same method. Most of those were relaxed by a learned potential and then loosely by DFT, which in a few left the potential's cell as it was.", "In our tests the cohesive energies of 22 transition metals missed by 0.4 eV per atom on average, and a compound carries its elements' errors in proportion.", "The states at the Fermi level are averaged over about 0.1 eV.", "A label such as Cu1 counts that element's sites, in the structure's order.", "The formation energy is relative to fcc Cu, ω-Ti (lower in r²SCAN than its usual form), black P (measured enthalpies usually start from red P or else from white P, which lies higher) and O₂ molecules.", "Without a U, r²SCAN can turn an insulating oxide or halide with moments into a metal.", "r²SCAN can give a metal moments that are too large, or that the real one lacks, and can choose the wrong order."], "caution": "Some of these results are doubtful; see the notes after them.", "values": {"formation_energy_eV_per_atom": -2.331, "energy_above_hull_meV_per_atom": 47, "cohesive_energy_eV_per_atom": 5.5, "band_gap_eV": 0.0, "states_at_fermi_level_per_eV_per_atom": 0.17, "unenhanced_sommerfeld_coefficient_mJ_per_K2_per_mol_of_atoms": 0.4, "density_g_per_cm3": 3.47, "volume_Å3_per_atom": 12.02, "magnetic_order": "ferromagnetic", "kind_of_order_is_decided_in_this_method": false, "net_moment_μB_per_formula_unit": 1.0, "dimensions_of_bonding": 3, "is_polar": true, "nearest_neighbours_Å": {"P–O": 1.48, "Ti–O": 1.85, "Cu–O": 1.9}, "neighbours": {"Cu1": "6 O (4 at 2.00 to 2.07 and 2 at 2.33 to 2.40 Å)", "Cu2": "6 O (5 at 1.90 to 2.11 and 1 at 2.36 Å) [CuO₆ octahedron, uneven bonds, angles 71 to 110°]", "Cu3": "6 O (4 at 2.03 to 2.12 and 2 at 2.42 to 2.46 Å)", "Ti1 and Ti3": "6 O at 1.86 to 2.14 Å [TiO₆ octahedron, uneven bonds, angles 73 to 100°]", "Ti2": "6 O at 1.85 to 2.06 Å [TiO₆ octahedron, uneven bonds, angles 76 to 100°]", "P1, P2, P3, P4, P5 and P6": "4 O at 1.48 to 1.57 Å", "O1, O4, O8, O12, O13, O16, O17, O20 and O21": "1 P at 1.53 to 1.55 Å and 1 Ti at 1.85 to 1.91 Å (P–O–Ti 151 to 160°)", "O2 and O7": "1 P at 1.51 Å and 2 Cu (1 at 1.93 to 2.00 and 1 at 2.33 to 2.36 Å)", "O3, O6, O11, O14, O18 and O19": "1 P at 1.55 to 1.57 Å, 1 Ti at 2.00 to 2.14 Å and 1 Cu at 2.03 to 2.12 Å", "O5, O9 and O24": "1 P at 1.48 to 1.49 Å and 1 Cu at 1.90 to 2.00 Å (P–O–Cu 142 to 154°)", "O10, O15 and O23": "1 P at 1.53 to 1.54 Å, 1 Ti at 1.93 to 1.95 Å (P–O–Ti 132 to 139°) and 1 Cu at 2.40 to 2.46 Å", "O22": "1 P at 1.52 Å and 2 Cu at 2.02 and 2.11 Å"}, "shortest_distances_of_other_pairs_Å": {"Cu–Cu": 2.94, "Cu–Ti": 2.94}, "lowest_mixture_of_other_formulas": [{"formula": "TiP2O7", "space_group": "P2_1/c", "share_of_atoms": 0.417, "formation_energy_eV_per_atom": -2.691, "structure_is_by_analogy": true}, {"formula": "CuTi2O2(PO4)2", "space_group": "P2_1/c", "share_of_atoms": 0.312, "formation_energy_eV_per_atom": -2.578, "structure_is_from": "OQMD"}, {"formula": "Cu3(PO4)2", "space_group": "P-1", "share_of_atoms": 0.271, "formation_energy_eV_per_atom": -1.667, "structure_is_from": "the Materials Project"}], "energy_above_that_mixture_meV_per_atom": 47}, "structure": {"cell": {"a": 8.267, "b": 8.33, "c": 8.539, "alpha": 117.64, "beta": 92.31, "gamma": 118.23}, "sites": [["Cu", "1a", 0, 0, 0], ["Cu", "1a", 0.1335, 0.7056, 0.8467], ["Cu", "1a", 0.5, 0.0012, 0.5041], ["Ti", "1a", 0.355, 0.2936, 0.6536], ["Ti", "1a", 0.6389, 0.7109, 0.3566], ["Ti", "1a", 0.8561, 0.2894, 0.1517], ["P", "1a", 0.0534, 0.7886, 0.5382], ["P", "1a", 0.2384, 0.4831, 0.0344], ["P", "1a", 0.4523, 0.2121, 0.2584], ["P", "1a", 0.5405, 0.8019, 0.7584], ["P", "1a", 0.754, 0.5251, 0.9706], ["P", "1a", 0.936, 0.2133, 0.47], ["O", "1a", 0.0137, 0.5703, 0.379], ["O", "1a", 0.0508, 0.8131, 0.725], ["O", "1a", 0.0727, 0.2969, 0.0471], ["O", "1a", 0.1069, 0.2001, 0.5275], ["O", "1a", 0.1798, 0.6078, 0.9942], ["O", "1a", 0.2548, 0.9718, 0.561], ["O", "1a", 0.2601, 0.0644, 0.1016], ["O", "1a", 0.3063, 0.3655, 0.8811], ["O", "1a", 0.389, 0.84, 0.8199], ["O", "1a", 0.3946, 0.6429, 0.2299], ["O", "1a", 0.44, 0.1722, 0.4192], ["O", "1a", 0.4854, 0.5697, 0.6926], ["O", "1a", 0.5223, 0.4511, 0.3435], ["O", "1a", 0.5671, 0.8348, 0.5933], ["O", "1a", 0.5945, 0.3473, 0.778], ["O", "1a", 0.615, 0.1889, 0.1915], ["O", "1a", 0.6754, 0.6222, 0.1222], ["O", "1a", 0.7342, 0.0145, 0.4298], ["O", "1a", 0.7398, 0.9648, 0.921], ["O", "1a", 0.8185, 0.4039, 0.0201], ["O", "1a", 0.8932, 0.8128, 0.4778], ["O", "1a", 0.9152, 0.7113, 0.9638], ["O", "1a", 0.9373, 0.1854, 0.2784], ["O", "1a", 0.9474, 0.4107, 0.6149]], "relaxed_in": "r²SCAN", "before_relaxation": {"source": "a calculated one from the Alexandria database", "space_group": "R3", "cell": {"a": 8.617, "c": 20.859}, "sites": [["Cu", "3a", 0, 0, 0], ["Cu", "3a", 0, 0, 0.1421], ["Cu", "3a", 0, 0, 0.4996], ["Ti", "3a", 0, 0, 0.3549], ["Ti", "3a", 0, 0, 0.6421], ["Ti", "3a", 0, 0, 0.8562], ["P", "9b", 0.0009, 0.7067, 0.7488], ["P", "9b", 0.0418, 0.3744, 0.9137], ["O", "9b", 0.0004, 0.8109, 0.8093], ["O", "9b", 0.0033, 0.2034, 0.1851], ["O", "9b", 0.0037, 0.1883, 0.3075], ["O", "9b", 0.0177, 0.8341, 0.421], ["O", "9b", 0.0261, 0.1863, 0.9216], ["O", "9b", 0.1528, 0.6799, 0.3562], ["O", "9b", 0.1626, 0.4865, 0.2459], ["O", "9b", 0.1726, 0.6958, 0.7403]]}}, "notes_on_the_results": {"notes": ["The crystal's relaxation began in space group R3 with 36 atoms in the primitive cell, and didn't keep that symmetry.", "Through its 6 O, Cu1 shares faces with 1 Cu and 1 Ti, and corners with 6 P. Through its 6 O, Cu2 shares a face with 1 Cu, and corners with 6 P. Through its 6 O, Cu3 shares faces with 2 Ti, and corners with 6 P. Through its 6 O, each Ti shares a face with 1 Cu, and corners with 6 P. Through its 4 O, each P shares corners with 3 Cu and 3 Ti.", "Another structure of this formula, one from the Materials Project in space group P2_1/m, lies 22 meV per atom below the crystal. That structure has a formation energy of −2.353 eV per atom and 11.7 Å³ per atom, and is listed with 24 atoms in its primitive cell. On its own mesh of k-points, that structure's gap is 1.4 eV in r²SCAN (a full calculation may find another magnetic order, and a gap that differs by about 1 eV).", "The magnetic order is undecided, since the lowest states are too close to rank with confidence.", "The starting structure's symmetry leaves electrons in a partly filled degenerate level, so strains that split it were tried too, and led to this state.", "Any gap is under 0.05 eV. Its Fermi level lies about 0.1 eV above a gap of about 0.7 eV, with 1 electron between them for every 36 atoms, and about 0.4 eV below a gap of about 0.7 eV, with 2 holes between them for every 36 atoms."]}, "run_times": {"relaxation_and_ground_state": ["The learned potential PET-MAD, first guess at the structure, which DFT may not use (36 atoms): 17 s on 4 vCPUs (AMD EPYC).", "r²SCAN single point, 12 runs (spin-polarised): from 26 s (36 atoms, 50 k-points, light settings) to 2.7 min (36 atoms, 6×6×6 k-mesh) on 16 vCPUs, summing to 13 min.", "r²SCAN relaxation (36 atoms, 98 k-points, spin-polarised, 8 steps): 7.4 min on 16 vCPUs (Intel Xeon).", "r²SCAN single point, 28 runs: from 6 s (36 atoms, 50 k-points, light settings) to 10 min (72 atoms, 108 k-points, spin-polarised) on 16 vCPUs, summing to 70 min.", "r²SCAN relaxation, 9 runs (spin-polarised): from 3.3 min (36 atoms, 5×5×5 k-mesh, 14 steps) to 10 min (72 atoms, 48 k-points, 14 steps) on 16 vCPUs, summing to 57 min.", "r²SCAN single point with band energies, 2 runs (36 atoms, 6×6×6 k-mesh, spin-polarised): 4.9 min (bands at 29 k-points) and 11 min (bands at 260 k-points) on 16 vCPUs (Intel Xeon).", "Together these used 44 vCPU-hours."]}}